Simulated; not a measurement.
{"material": "amorphous Si₆₄B₃₆ oxynitride with 56% N", "family": "silicate glasses and oxynitrides", "design": {"base": "Si", "second": "B", "second_percent": 36, "third": null, "third_percent": 0, "fourth": null, "fourth_percent": 0, "nitrogen": 56}, "nominal_atomic_percent": {"B": 14.86, "N": 32.88, "O": 25.83, "Si": 26.43}, "method": "One cell of this glass, which learned potentials quenched from the melt and DFT then relaxed. One cell's values scatter about the glass's. Springs kept the hot anions from pairing. So fast a quench leaves more disorder than a real glass has, and the composition may really crystallise or unmix. VASP then calculated the cells in r²SCAN+rVV10 at one k-point, without spin. A cell counts as relaxed if no force is over 0.15 eV/Å. A learned potential proposes how the ions follow a strain or a field, and directions in which it slides are pinned. That can leave one cell's modulus a fifth too high. The moduli are Voigt's averages, an upper bound. Neighbours are counted within 1.32 times the cation's usual distance to its three nearest anions, and their means are over the cations. The mean bond length averages each kind of bond's median. The formation energy is from the elements' crystals and molecules, whose runs had their own cutoff and k-meshes, with no correction. The electrons' responses are plain r²SCAN's. The spectrum is of independent electrons on a finer mesh, with the empty bands raised by HSE06's shift. Tauc's line is fitted where α is 30,000 to 200,000 per cm, and no gap is given where it ends well below the cells' lowest transitions. The index is at 633 nm, from ε∞ in a finite field, with that spectrum's dispersion.", "check_against_measurements": {"summary": "Against measurements on dense films and bulk glasses of oxides and oxynitrides, this method's mean error, and its root-mean-square error in a change, were: density 1% low and 5% (45 cases); Young's modulus 18% low and 21% (29 cases); index 1% high and 3% (34 cases); dielectric constant κ 3% low and 37% (76 cases); Tauc gap 13% low and 23% (31 cases, and 1 with no value). Over amorphous materials of all sorts, they were 1% high and 2% for 50 bond lengths, and 1% high and 13% for 53 coordination numbers. No formation energy or thermal conductivity was compared.", "properties": {"density": {"bar": "met", "least_change_taken_as_resolved": "12%"}, "Young's modulus": {"bar": "missed, with an error in a change of 21% (23% among films), against a bar of 11% and 64% for predicting no change", "least_change_taken_as_resolved": "26%"}, "refractive index": {"bar": "missed, with an error in a change of 4.1% among films, against a bar of 3.5% and 19% for predicting no change", "least_change_taken_as_resolved": "7%"}, "dielectric constant κ": {"bar": "missed, with an error in a change of 37% (45% among films), against a bar of 15% and 90% for predicting no change", "least_change_taken_as_resolved": "57%"}, "Tauc gap": {"bar": "missed, with an error in a change of 23%, against a bar of 9% and 39% for predicting no change", "least_change_taken_as_resolved": "26%"}, "mean bond length": {"bar": "missed, with an error in a change of 2.7% among films, against a bar of 2% and 22% for predicting no change", "least_change_taken_as_resolved": "4%"}, "mean coordination number": {"bar": "missed, with an error in a change of 13% (15% among films), against a bar of 10% and 69% for predicting no change", "least_change_taken_as_resolved": "17%"}}}, "caution": "Some of these results are doubtful; see the notes after them.", "atoms_in_the_cell": {"B": 15, "N": 33, "O": 27, "Si": 27}, "density_g_per_cm3": 2.326, "youngs_modulus_gpa": 107.091, "mean_coordination": 3.595, "mean_bond_length_angstrom": 1.614, "formation_energy_ev_per_atom": -1.688, "bulk_modulus_gpa": 72.949, "shear_modulus_gpa": 42.654, "failures": [], "structure_from_the_learned_potential": {"cubic_cell_side_angstrom": 10.904, "positions_angstrom": {"B": [[4.163, 5.794, 6.65], [0.49, 5.961, 1.591], [6.956, 2.528, 6.814], [5.416, 7.256, 9.386], [5.499, 9.228, 7.811], [4.368, 6.085, 0.155], [6.604, 2.746, 9.088], [10.677, 10.251, 7.803], [9.265, 10.516, 6.378], [4.266, 10.484, 9.698], [6.215, 0.642, 8.353], [8.953, 4.551, 2.592], [3.356, 3.082, 4.101], [2.48, 3.981, 7.788], [1.925, 1.441, 1.734]], "N": [[3.897, 4.575, 7.371], [4.735, 5.965, 9.726], [8.186, 10.229, 5.512], [1.369, 8.899, 0.405], [0.77, 9.559, 3.435], [8.836, 4.059, 3.883], [4.378, 2.407, 3.843], [4.538, 7.023, 4.101], [9.539, 4.474, 6.882], [7.039, 1.365, 9.365], [9.488, 8.389, 10.854], [5.375, 10.412, 8.621], [2.959, 3.602, 9.278], [2.573, 0.184, 1.751], [1.468, 5.094, 7.779], [2.393, 2.588, 0.918], [0.118, 5.094, 5.116], [9.422, 0.096, 7.743], [0.297, 7.092, 7.068], [4.559, 9.706, 0.131], [4.049, 6.274, 1.377], [6.1, 9.335, 6.495], [3.149, 6.807, 6.366], [10.712, 9.831, 6.279], [8.866, 4.932, 1.376], [0.11, 7.222, 2.146], [7.229, 3.399, 7.936], [3.099, 8.549, 2.871], [0.982, 4.815, 2.34], [6.43, 1.177, 6.991], [2.167, 3.608, 4.512], [0.221, 6.067, 0.15], [4.038, 1.028, 10.349]], "O": [[5.148, 7.956, 8.26], [0.52, 9.817, 8.799], [6.849, 2.488, 3.034], [0.765, 1.922, 2.349], [10.762, 3.493, 0.246], [6.333, 4.986, 4.027], [2.375, 9.091, 5.483], [2.11, 7.662, 8.952], [5.498, 5.97, 6.306], [7.271, 9.909, 0.598], [10.648, 2.47, 5.379], [7.171, 7.414, 4.817], [5.79, 8.25, 2.008], [9.28, 0.273, 10.402], [1.692, 6.776, 4.161], [9.064, 4.896, 9.515], [5.301, 0.715, 1.921], [1.645, 0.811, 5.225], [5.578, 3.407, 9.671], [6.275, 7.755, 10.327], [8.692, 8.003, 6.852], [3.003, 10.075, 9.147], [10.097, 7.776, 4.676], [9.518, 2.466, 8.853], [5.949, 0.316, 4.383], [1.968, 2.773, 7.059], [7.278, 2.932, 5.561]], "Si": [[1.982, 9.488, 2.042], [1.921, 6.77, 7.609], [10.203, 8.097, 6.257], [1.345, 5.055, 4.004], [0.389, 7.888, 3.605], [0.922, 3.326, 1.439], [5.911, 6.358, 4.799], [4.376, 7.526, 2.46], [8.754, 9.774, 0.067], [9.881, 4.885, 0.02], [1.821, 9.125, 9.625], [1.225, 10.162, 5.024], [6.57, 10.861, 5.803], [8.85, 3.859, 8.288], [7.511, 8.58, 5.879], [5.973, 8.902, 0.543], [9.848, 3.9, 5.262], [1.374, 2.396, 5.621], [4.129, 0.214, 0.953], [3.107, 2.37, 10.33], [7.186, 3.633, 4.108], [0.002, 7.784, 0.503], [3.095, 7.712, 4.784], [4.442, 4.419, 8.967], [0.104, 5.392, 6.825], [8.754, 1.07, 9.077], [5.604, 1.465, 3.293]]}}, "structure_relaxed_by_dft": {"cubic_cell_side_angstrom": 10.901, "positions_angstrom": {"B": [[4.158, 5.796, 6.648], [0.521, 5.96, 1.592], [6.963, 2.528, 6.808], [5.417, 7.25, 9.382], [5.491, 9.222, 7.787], [4.39, 6.053, 0.155], [6.607, 2.735, 9.092], [10.68, 10.268, 7.793], [9.266, 10.526, 6.363], [4.278, 10.476, 9.688], [6.207, 0.629, 8.337], [8.957, 4.592, 2.592], [3.386, 3.09, 4.167], [2.457, 3.981, 7.791], [1.916, 1.429, 1.748]], "N": [[3.89, 4.57, 7.347], [4.747, 5.954, 9.716], [8.185, 10.232, 5.503], [1.368, 8.907, 0.406], [0.77, 9.565, 3.437], [8.836, 4.065, 3.871], [4.44, 2.433, 3.967], [4.53, 7.003, 4.101], [9.525, 4.475, 6.882], [7.036, 1.351, 9.351], [9.499, 8.372, 10.814], [5.371, 10.403, 8.606], [2.948, 3.613, 9.279], [2.568, 0.178, 1.763], [1.46, 5.099, 7.775], [2.384, 2.575, 0.924], [0.118, 5.08, 5.116], [9.414, 0.099, 7.732], [0.287, 7.094, 7.066], [4.575, 9.709, 0.142], [4.046, 6.27, 1.367], [6.082, 9.337, 6.467], [3.144, 6.814, 6.373], [10.712, 9.83, 6.266], [8.856, 4.974, 1.375], [0.137, 7.227, 2.14], [7.227, 3.395, 7.937], [3.09, 8.525, 2.878], [0.993, 4.809, 2.35], [6.429, 1.176, 6.975], [2.17, 3.596, 4.521], [0.227, 6.061, 0.156], [4.006, 1.019, 10.331]], "O": [[5.166, 7.948, 8.252], [0.537, 9.842, 8.78], [6.856, 2.488, 3.022], [0.746, 1.915, 2.359], [10.748, 3.488, 0.262], [6.339, 4.985, 4.025], [2.374, 9.094, 5.482], [2.083, 7.658, 8.962], [5.502, 5.981, 6.313], [7.289, 9.878, 0.616], [10.63, 2.46, 5.382], [7.176, 7.403, 4.809], [5.785, 8.246, 2.03], [9.284, 0.263, 10.383], [1.686, 6.773, 4.174], [9.054, 4.899, 9.524], [5.255, 0.791, 1.906], [1.654, 0.809, 5.236], [5.553, 3.385, 9.64], [6.269, 7.75, 10.334], [8.677, 8.012, 6.85], [3.022, 10.048, 9.141], [10.095, 7.767, 4.675], [9.515, 2.477, 8.859], [5.962, 0.294, 4.339], [1.939, 2.768, 7.073], [7.319, 2.934, 5.557]], "Si": [[1.979, 9.477, 2.045], [1.911, 6.774, 7.61], [10.192, 8.101, 6.257], [1.348, 5.047, 4.014], [0.391, 7.893, 3.606], [0.921, 3.322, 1.448], [5.911, 6.354, 4.801], [4.371, 7.508, 2.462], [8.763, 9.76, 0.055], [9.876, 4.89, 0.029], [1.816, 9.134, 9.622], [1.223, 10.16, 5.018], [6.566, 10.865, 5.781], [8.837, 3.869, 8.291], [7.505, 8.588, 5.859], [5.976, 8.89, 0.562], [9.833, 3.898, 5.262], [1.363, 2.39, 5.627], [4.111, 0.215, 0.948], [3.107, 2.38, 10.331], [7.193, 3.629, 4.104], [0.007, 7.776, 0.496], [3.096, 7.708, 4.789], [4.435, 4.415, 8.94], [0.094, 5.394, 6.825], [8.752, 1.073, 9.065], [5.602, 1.481, 3.297]]}}, "notes_on_the_results": {"known_limit": "Over the 6 cells of amorphous Si₆₄B₃₆ oxynitride with 56% N, 14 of the 89 B atoms have only two neighbours. The learned potential's fast quench often leaves such atoms, so boron's coordination here, and the properties that depend on it, needn't be a real glass's."}, "run_times": ["melt and quench on the learned potential PET-MAD-S 1.6 (with VASP's single points, to correct its pressure), 6 runs (97 to 104 atoms): 4,883 to 8,718 s each on 4 vCPUs (AMD EPYC).", "r²SCAN+rVV10 relaxation in VASP, 6 runs (97 to 104 atoms): 247 to 741 s each on 16 vCPUs (AMD EPYC, Intel Xeon).", "r²SCAN response to a field in VASP, 4 runs (97 to 104 atoms): 384 to 1,427 s each on 16 vCPUs (AMD EPYC, Intel Xeon).", "r²SCAN response to a field in VASP (again, by damped steps, as the Born charges had missed their sum rule) (97 atoms): 2,060 s on 16 vCPUs (AMD EPYC).", "r²SCAN+rVV10 force constants in VASP, 4 runs (97 to 104 atoms): 430 to 726 s each on 16 vCPUs (AMD EPYC, Intel Xeon).", "r²SCAN+rVV10 elastic constants in VASP, 6 runs (97 to 104 atoms): 655 to 1,036 s each on 16 vCPUs (AMD EPYC, Intel Xeon).", "HSE06 levels in VASP, 4 runs (97 to 104 atoms): 109 to 193 s each on 16 vCPUs (AMD EPYC).", "r²SCAN optical spectrum in VASP, 4 runs (97 to 104 atoms): 377 to 784 s each on 16 vCPUs (AMD EPYC, Intel Xeon)."]}